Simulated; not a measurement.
{"formula": "Cd2ZnTe3", "space_group": "Cc", "property": "point defect", "of": {"defect": "interstitial Cd"}, "method": {"name": "r²SCAN+rVV10 supercell at one k-point, searched from several starting structures in PBEsol, corrected for its size, and set against HSE06's band edges", "program": "VASP 6.6.1, with our DFT code for the band edges and the permittivity, and pydefect 0.10.1 for the correction", "known_error": "This sort of defect wasn't checked systematically, but donors' levels deeper than 0.1 eV were 0.4 eV from measured ones on average, and anion vacancies' 0.6 eV; formation energies were 0.5 eV off for Schottky and Frenkel pairs, nearly all in halides, and a like calculation of neutral oxygen vacancies was 0.8 eV off."}, "notes": ["Charges from +2 to 0 were calculated, in a supercell of 48 atoms whose images lie 11.9 Å apart. There, at one mean-value k-point, away from Γ, VASP relaxed seven defect structures with PBEsol, and then, with r²SCAN+rVV10, the best at each charge that the defect held. A relaxation stops, often at its first step in the second functional, once it is predicted to gain under 4 meV more in the first or 8 meV in the second, and that gain is counted. One that runs out of steps may have up to 50 meV left. The size correction (after Kumagai and Oba) uses a static permittivity of 10.5 to 10.6 by axis.", "The remaining notes are on the crystal's structure and ground state.", "The gap in r²SCAN+rVV10 is typically 20 to 30% too narrow, by our tests.", "With spin–orbit coupling a gap in r²SCAN+rVV10 is usually too narrow, so it needn't be nearer the real one than the gap without."], "caution": "Some of these results are doubtful; see the notes after them.", "structure": {"cell": {"a": 7.791, "b": 13.542, "c": 7.771, "beta": 109.16}, "sites": [["Cd", "4a", 0, 0.0845, 0], ["Cd", "4a", 0.0022, 0.2542, 0.4994], ["Zn", "4a", 0.0006, 0.4203, 0.9987], ["Te", "4a", 0.1166, 0.4253, 0.3602], ["Te", "4a", 0.1208, 0.2601, 0.8823], ["Te", "4a", 0.1423, 0.0843, 0.3832]], "relaxed_in": "r²SCAN+rVV10", "starting_structure": "a calculated one from the Alexandria database"}, "values": {"host_band_gap_eV": 1.76, "stable_charges": [2, 1, 0], "further_charges_may_be_stable": true, "transition_levels": [{"charges": "+2/+1", "above_valence_band_eV": 1.33, "below_conduction_band_eV": 0.43}, {"charges": "+1/0", "above_valence_band_eV": 1.4, "below_conduction_band_eV": 0.36}], "formation_energy_with_fermi_level_at_valence_band_top_eV": {"+2": -0.31, "+1": 1.02, "0": 2.42}, "formation_energy_with_fermi_level_in_mid_gap_eV": 1.45, "growth_for_these_energies": {"favours_the_defect": "most", "chemical_potentials_from_elements_at_0_K_eV": {"Cd": 0.0}, "in_equilibrium_with": ["elemental Cd"]}, "opposite_growth": {"chemical_potentials_from_elements_at_0_K_eV": {"Cd": -1.03}, "in_equilibrium_with": ["elemental Te", "solid CdTe from the Materials Project"], "adds_to_formation_energy_eV": 1.03}, "unpaired_electrons": {"+2": 0, "+1": 1, "0": 0}, "capture_of_a_carrier": {"charge_before": 1, "captures": "hole", "zero_phonon_line_eV": 1.33, "relaxation_energy_eV": 0.39, "mean_phonon_energy_meV": null, "huang_rhys_factor": null, "classical_barrier_to_nonradiative_capture_eV": null, "emission_peak_if_radiative_eV": 0.95, "emission_width_at_300_K_eV": 0.34}}, "ground_state": {"method": "r²SCAN+rVV10", "program": "our DFT code", "energy_above_hull_meV_per_atom": 4, "magnetic_order": "none"}, "notes_on_the_results": {"notes": ["Aligned by the mean electrostatic potential, HSE06's valence-band top lies 0.23 eV below r²SCAN+rVV10's, and its conduction-band bottom 0.20 eV above r²SCAN+rVV10's, whose gap is 1.33 eV with the supercell's settings. These values leave out spin–orbit coupling, which narrows the ground state's gap by 0.26 eV. Unless it is said below, a deep level stays put while those edges move, so its depth changes by that edge's shift.", "At a charge of +2, it has 4 Te at 2.84 Å, 4 Cd at 3.21 to 3.35 Å and 2 Zn at 3.30 to 3.34 Å. At a charge of +1, with one unpaired electron and 31% of the atoms' spin on one Cd, it has 4 Te at 2.93 to 2.97 Å, 4 Cd at 2.99 to 3.28 Å and 2 Zn at 3.29 to 3.42 Å. At a charge of 0, it has 4 Cd at 2.82 to 3.20 Å, 4 Te at 3.01 to 3.14 Å and 2 Zn at 3.25 to 3.41 Å.", "These energies put the crystal 4 meV per atom above its competing phases of other formulas, which is within the functional's error, so it is taken as level with them, which narrows the chemical potentials' range or fixes them.", "At a charge of +1 the defect can capture a hole from the valence-band top, which frees 1.33 eV. The atoms then rearrange, by 50.1 amu^½ Å in mass-weighted distance, and give 0.39 eV to phonons, so the emission peaks at 0.95 eV. Of that relaxation, 0.07 eV is the correction for the cell's size, mostly for the ions' polarisation beyond it. The motion and its forces are only those within the cell. An atom moves by 1.5 Å or more, so that distance is too long if a like site lies nearer. By the forces that set off that motion, the phonons' mean energy is 14 meV, and so the Huang–Rhys factor is 28. That makes the band 0.17 eV wide at half its height in the cold, and 0.34 eV at 300 K. The two states' parabolas cross 0.58 eV up, which is the classical barrier to capture without light. Any error in HSE06's gap passes into these energies. One pair of parabolas doesn't describe so long a move, so the phonons' energy, the Huang–Rhys factor and the barrier can't be trusted. In our tests in GaN, this method's emission peaks were 0.15 to 0.9 eV too low.", "No run was made at a negative charge, since the search stops where PBEsol shows no level of the defect's own for more electrons, so such a state isn't ruled out.", "With the Fermi level less than 0.15 eV above the valence-band top its energy is below zero, so it would form until it had pushed the Fermi level back.", "The charge +1 is stable by only 0.03 eV, which is within this method's error, so it may not be stable at all. Each charge's spin was chosen at a k-point that splits degenerate levels, and in PBEsol unless another came close there, so a higher one may be the true one. Only its likeliest places were calculated, so a lower one may have been missed. Only the nearest neighbours are listed, so longer bonds may be left out."]}, "run_times": {"this_property": ["Our DFT code, r²SCAN single point, 2 runs (12 atoms): 16 s (3×3×3 k-mesh) and 49 s (108 k-points) on 4 vCPUs (AMD EPYC).", "Our DFT code, r²SCAN single point with band energies (12 atoms, 3×3×3 k-mesh, bands at 80 k-points): 20 s on 16 vCPUs (AMD EPYC).", "Our DFT code, r²SCAN single point with band energies, 2 runs (12 atoms): 19 s (3×3×3 k-mesh, bands at 5 k-points) and 30 s (60 k-points, bands at 4 k-points) on 4 vCPUs.", "Our DFT code, HSE06 single point (12 atoms, 36 k-points): 2.8 min on 16 vCPUs (AMD EPYC).", "Our DFT code, r²SCAN DFPT Γ-point phonons, permittivity and Born charges with their ground state (12 atoms, 4×4×4 k-mesh, 6×6×6 k-mesh for the density and further k-points of its own for the field's response): 3.5 min on 16 vCPUs (AMD EPYC).", "pydefect, finite-size charge corrections, 9 runs: 2 to 3 s each on 4 vCPUs (AMD EPYC), summing to 19 s.", "Its runs, timed or not, include those on the perfect crystal, and any on an element, but not those behind its hull of competing phases."]}}